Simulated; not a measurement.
{"formula": "NbIrGa", "space_group": "P-6m2", "property": "Bader charges", "method": {"name": "r²SCAN, with Bader's analysis of the density", "program": "our DFT code", "known_error": "In our tests on over 100 crystals, our DFT code's and VASP's mean charges of an element differed by 0.01 e in the median, and by about 0.3 e at most, in perchlorates, where our DFT code's match a calculation with all the electrons."}, "notes": ["A Bader charge is not an oxidation state: in a salt it's usually smaller, and in an alloy it also counts how the atoms share the space.", "Our own script averages the atoms' charges, and gives any maximum of the density on a bond between two like atoms of a non-metal or metalloid to those atoms.", "Electrons between the atoms, as in an electride, count as an atom's unless the density has a maximum there.", "The values leave out spin–orbit coupling."], "values": {"mean_charges_e": {"Nb": 1.25, "Ir": -1.35, "Ga": 0.09}, "mean_basin_volumes_Å3": {"Nb": 13.3, "Ir": 19.8, "Ga": 13.2}}, "structure": {"cell": {"a": 4.326, "c": 2.854}, "sites": [["Nb", "1a", 0, 0, 0], ["Ir", "1d", "1/3", "2/3", 0.5], ["Ga", "1f", "2/3", "1/3", 0.5]], "relaxed_in": "r²SCAN", "starting_structure": "a calculated one from the Alexandria database"}, "ground_state": {"method": "r²SCAN", "program": "our DFT code", "energy_above_hull_meV_per_atom": 16, "magnetic_order": "none"}, "notes_on_the_results": {"notes": ["The remaining notes are on the crystal's structure and ground state.", "The crystal lies 16 meV per atom above another structure of this formula, one from OQMD in space group P-62m."]}, "run_times": {"this_property": ["Our DFT code, r²SCAN single point with Bader charges (3 atoms, 5,175 k-points): 20 s on 4 vCPUs (AMD EPYC)."]}}